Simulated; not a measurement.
{"formula": "Nb2S9", "space_group": "P-1", "property": "point defect", "of": {"defect": "As on S's site", "site": ["S", "2i", 0.0087, 0.5847, 0.7934]}, "method": {"name": "r²SCAN+rVV10 supercell at one k-point, searched from several starting structures in PBEsol, corrected for its size, and set against HSE06's band edges", "program": "VASP 6.6.1, with our DFT code for the band edges and the permittivity, and pydefect 0.10.1 for the correction", "known_error": "Twenty-four acceptors' levels were 0.26 eV from measured ones on average, and mostly too deep; formation energies were 0.5 eV off for Schottky and Frenkel pairs, nearly all in halides, and a like calculation of neutral oxygen vacancies was 0.8 eV off. Those tests were made without one rule that is used here: a carrier that lies mostly on two atoms is counted as deep, however far they are from the defect."}, "notes": ["The remaining notes are on the crystal's structure and ground state.", "The gap in r²SCAN+rVV10 is typically 20 to 30% too narrow, by our tests."], "caution": "Some of these results are doubtful; see the notes after them.", "structure": {"cell": {"a": 7.793, "b": 8.143, "c": 7.886, "alpha": 98.66, "beta": 91.12, "gamma": 94.31}, "sites": [["Nb", "2i", 0.0921, 0.1371, 0.1006], ["Nb", "2i", 0.4133, 0.3958, 0.3591], ["S", "2i", 0.0087, 0.5847, 0.7934], ["S", "2i", 0.0323, 0.8592, 0.1928], ["S", "2i", 0.0916, 0.3104, 0.4102], ["S", "2i", 0.1781, 0.0031, 0.8114], ["S", "2i", 0.2301, 0.4304, 0.084], ["S", "2i", 0.3503, 0.6933, 0.4632], ["S", "2i", 0.3978, 0.0927, 0.2061], ["S", "2i", 0.4258, 0.3343, 0.6635], ["S", "2i", 0.4398, 0.7371, 0.8947]], "relaxed_in": "r²SCAN+rVV10", "starting_structure": "a guess, made by putting other elements into another crystal's structure, and relaxing or resizing it with learned potentials"}, "values": {"host_band_gap_eV": 2.04, "stable_charges": [0, -1], "further_charges_may_be_stable": true, "transition_levels": [{"charges": "0/-1", "above_valence_band_eV": null, "below_conduction_band_eV": null}], "formation_energy_with_fermi_level_at_valence_band_top_eV": {"+1": 0.97, "0": null, "-1": 1.37}, "formation_energy_with_fermi_level_in_mid_gap_eV": 0.35, "growth_for_these_energies": {"favours_the_defect": "most", "chemical_potentials_from_elements_at_0_K_eV": {"As": -0.43, "S": 0.0}, "in_equilibrium_with": ["the phases into which the crystal would decompose, in its place", "elemental S", "solid As₂S₃ from the Materials Project"]}, "unpaired_electrons": {"0": 1, "-1": 0}}, "ground_state": {"method": "r²SCAN+rVV10", "program": "our DFT code", "energy_above_hull_meV_per_atom": 26, "magnetic_order": "none"}, "notes_on_the_results": {"notes": ["Charges from +1 to −1 were calculated, in a supercell of 66 atoms whose images lie 11.2 Å apart. There, at one mean-value k-point, away from Γ, VASP relaxed ten defect structures with PBEsol, and then, with r²SCAN+rVV10, the best at each charge that the defect held. A relaxation stops, often at its first step in the second functional, once it is predicted to gain under 4 meV more in the first or 8 meV in the second, and that gain is counted. One that runs out of steps may have up to 50 meV left. The size correction (after Kumagai and Oba) uses a static permittivity of 5.3 to 9.1 by axis. Of three sites it is on the one that is lowest at a charge of −1, by 0.07 and 1.18 eV in PBEsol. Its other charges were started only there, and on another site its levels may differ. Of the nine sites that S has, only three were calculated.", "Aligned by the mean electrostatic potential, HSE06's valence-band top lies 0.35 eV below r²SCAN+rVV10's, and its conduction-band bottom 0.37 eV above r²SCAN+rVV10's, whose gap is 1.33 eV with the supercell's settings. Unless it is said below, a deep level stays put while those edges move, so its depth changes by that edge's shift.", "No positive state was found to be stable in the gap (though the crossing (+1/0) lies only 0.46 eV inside the valence band). It isn't clear whether one of its orbitals shifts with a band edge from r²SCAN to HSE06, which leaves its acceptor level (between 0.51 and 0.86 eV above the valence-band top) unsettled.", "At a charge of −1, it has 2 S at 2.27 Å and 1 Nb at 2.57 Å, where S had 2 S at 2.11 Å and 1 Nb at 2.48 Å. At a charge of 0, with one unpaired electron and 69% of the atoms' spin on two Nb, it has 2 S at 2.27 Å and 1 Nb at 2.60 Å, where S had 2 S at 2.11 Å and 1 Nb at 2.48 Å.", "These energies put the crystal 26 meV per atom above its competing phases of other formulas, which is within the functional's error, so it is taken as level with them, which narrows the chemical potentials' range or fixes them.", "At a charge of 0 the defect can capture an electron from the conduction-band bottom, which frees 1.18 eV. Its luminescence isn't settled, since its level (0/−1) turns on whether one of its orbitals moves with a band edge, which is in doubt, so these numbers are only for information. The atoms then move, by 1.7 amu^½ Å in mass-weighted distance, and give 0.20 eV to phonons, so the emission peaks at 0.99 eV. By the forces that set off that motion, the phonons' mean energy is 31 meV, and so the Huang–Rhys factor is 6.3. That makes the band 0.19 eV wide at half its height in the cold, and 0.25 eV at 300 K. The two states' parabolas cross 1.2 eV up, which is the classical barrier to capture without light. Any error in HSE06's gap passes into these energies.", "For the charge of 0, one hole has 61% of its orbital on two atoms, led by one of the host's Nb atoms 5.7 Å from the defect. So it is counted as deep, and isn't moved with the valence-band top. Its level is fairly near that band, though, and it may really follow part of that move.", "These numbers aren't settled, and are only for information. With the Fermi level at the valence-band top, the formation energy came out at 0.52 eV at a charge of 0. Counted from the valence-band top, the runs put the level (0/−1) at 0.86 eV.", "With the Fermi level less than 0.67 eV below the conduction-band bottom its energy is below zero, so it would form until it had pushed the Fermi level back.", "At a charge of +1, where it isn't stable, the last carriers may be the band's own, which only so small a cell holds near the defect. Only the nearest neighbours are listed, so longer bonds may be left out."]}, "run_times": {"this_property": ["Our DFT code, r²SCAN single point (22 atoms, 3×3×3 k-mesh): 8 s on 4 vCPUs (AMD EPYC).", "Our DFT code, r²SCAN single point (22 atoms, 90 k-points): 12 s on 16 vCPUs (AMD EPYC).", "Our DFT code, r²SCAN single point with band energies, 3 runs (22 atoms, 3×3×3 k-mesh): from 7 s (bands at 15 k-points) to 18 s (bands at 107 k-points) on 16 vCPUs (AMD EPYC), summing to 35 s.", "Our DFT code, HSE06 single point with band energies (22 atoms, 36 k-points, bands at 3 k-points): 4.4 min on 32 vCPUs (AMD EPYC).", "Our DFT code, r²SCAN single point with band energies (22 atoms, 48 k-points, bands at 4 k-points): 10 s on 16 vCPUs (AMD EPYC).", "Our DFT code, r²SCAN DFPT Γ-point phonons, permittivity and Born charges with their ground state (22 atoms, 48 k-points, further k-points of its own for the field's response): 2.6 min on 16 vCPUs (AMD EPYC).", "pydefect, finite-size charge corrections, 12 runs: 3 s each on 4 vCPUs (AMD EPYC), summing to 36 s.", "Its runs, timed or not, include those on the perfect crystal, and any on an element, but not those behind its hull of competing phases."]}}